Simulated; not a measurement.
{"formula": "ZnGa2O4", "space_group": "Fd-3m", "property": "the elastic constants, and the bulk, shear and Young's moduli", "method": {"name": "small strains, starting from the crystal as relaxed in revTPSS", "program": "VASP 6.6.1", "run_in": "revTPSS", "as_run": ["VASP strained the relaxed crystal, in revTPSS."], "in_general": "The cell is strained slightly along each independent direction, its atoms are relaxed, and the elastic constants are read from the stresses, in the ground state's own method and magnetic order. The moduli are Hill's means for a dense polycrystal at 0 K. They say how a perfect crystal gives at first, and nothing of when it yields or breaks. Our DFT code, VASP or ABINIT gives the forces and stresses, and our own scripts fit the constants to them. Outside our DFT code they also relax the atoms, and they correct VASP's stress for its cutoff."}, "notes": ["VASP strained the relaxed crystal, in revTPSS."], "values": {"bulk_modulus_in_GPa": 184, "shear_modulus_in_GPa": 76, "Young's_modulus_in_GPa": 201}, "structure": {"origin_choice": 2, "cell": {"a": 8.391}, "sites": [["Zn", "8a", 0.125, 0.125, 0.125], ["Ga", "16d", 0.5, 0.5, 0.5], ["O", "32e", 0.2615, 0.2615, 0.2615]], "relaxed_in": "revTPSS", "starting_structure": "a calculated one from the Materials Project"}, "notes_on_the_results": {"notes": ["Elastic constants in GPa (atoms relaxed under strains of about 1%): C₁₁ = 248, C₁₂ = 153, C₄₄ = 104.", "A polycrystal, by Hill's mean: bulk modulus 184 GPa, shear modulus 76.1 GPa, Young's modulus 201 GPa, Poisson's ratio 0.32."]}, "run_times": {"this_calculation": ["The learned potential PET-OMat, finite-difference Hessian to precondition DFT's relaxation, 3 runs (14 atoms): 9 to 11 s each on 4 vCPUs (AMD EPYC), summing to 30 s.", "VASP, revTPSS relaxation in a fixed cell for the elastic constants, 2 runs (14 atoms, 5×5×5 k-mesh): 2.5 min (2 steps) and 4.4 min (3 steps) on 16 vCPUs.", "VASP, revTPSS relaxation in a fixed cell for the elastic constants (14 atoms, 5×5×5 k-mesh, 2 steps): 3.3 min on 4 vCPUs (AMD EPYC).", "Together these used 2.1 vCPU-hours."]}}